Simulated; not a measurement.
{"formula": "CsAc2PtO5", "space_group": "P4/mbm", "property": "orbital make-up of the electronic states", "method": {"name": "r²SCAN, with Löwdin's projections of the states", "program": "our DFT code", "known_error": "In our tests on 61 crystals, our DFT code and VASP agreed within 0.05 eV on a centre and 1 point on a share nine times in ten, but another choice of orbitals often changes a share by 10 to 60% of itself, and typically moves a centre by 0.1 eV, or by 0.3 for an early metal's d and 0.7 for a metal's p."}, "notes": ["Our DFT code projects the states on free atoms' orbitals, made orthogonal by Löwdin's method, and our own script averages over energy, so counts and shares are approximate.", "A shell's centre is the mean energy of the middle 80% of its filled states, over all its element's atoms, and its marks are the means around their 10% and 90% points. Its count includes its share of the bonds, so a formally empty shell has one too.", "What a shell has below the lowest energy that is counted, as in the 2s bands of N, O and F, is left out, so its count can be short.", "Energies are from the valence-band top, and states are counted down to −12 eV, or −17 for Cs 5p. A shell may have gaps between its marks, so its centre is a mean and needn't be a level. Weight in a distant band can pull a mark far out, and the centre too.", "The shares of the highest filled and the lowest empty state are means over any states that are degenerate with them. Those within 0.3 eV can differ, since a flatter band nearby can outweigh that state.", "The rest of the states lies in shells that aren't named, such as most elements' outer s, or in no orbital, as between the atoms. Most metals' empty p shells aren't projected on, so their neighbours' counts and shares take in part of that weight.", "The empty d shell of Cs isn't projected on, so the other atoms' shares take in part of that weight.", "The d shell of Ac is wide enough to take in part of the neighbours' states, so its weight in the filled states can be too high.", "The f shell of Ac is empty in the free atom, so its count is mixed in from other states, and its weight in the filled states depends much on the projection.", "r²SCAN puts the empty f levels of Ac too low, so their share of the lowest empty states can be too high.", "These states are calculated without spin–orbit coupling, which would split Cs 5p and Pt 5d.", "The remaining notes are on the crystal's structure and ground state.", "The magnetic orders were compared without spin–orbit coupling, which is strong on Pt, and can change which is lowest.", "r²SCAN can choose the wrong magnetic order, or give one to a crystal that really has none."], "caution": "The crystal's structure or ground state is in some doubt; see the notes after the results.", "values": {"filled_shells": {"Cs 5p": {"electrons_per_atom": 5.8, "centre_eV": -7.34, "lower_mark_eV": -7.5, "upper_mark_eV": -5.6}, "Pt 5d": {"electrons_per_atom": 7.9, "centre_eV": -3.11, "lower_mark_eV": -5.8, "upper_mark_eV": -0.3}, "Ac 6d": {"electrons_per_atom": 1.1, "centre_eV": -2.79, "lower_mark_eV": -6.2, "upper_mark_eV": -0.8}, "Ac 5f": {"electrons_per_atom": 0.4, "centre_eV": -2.24, "lower_mark_eV": -5.9, "upper_mark_eV": -0.4}, "O 2p": {"electrons_per_atom": 4.8, "centre_eV": -2.37, "lower_mark_eV": -5.1, "upper_mark_eV": -0.4}}, "shares_within_0.3_eV_of_the_valence_band_top_percent": {"O 2p": 62, "Pt 5d": 31, "Ac 5f": 2, "Ac 6d": 2, "the rest": 3}, "shares_within_0.3_eV_of_the_conduction_band_bottom_percent": {"Pt 5d": 49, "O 2p": 40, "Ac 6d": 5, "Ac 5f": 2, "the rest": 3}, "shares_of_the_highest_filled_state_percent": {"O 2p": 63, "Pt 5d": 32, "Ac 5f": 2, "Ac 6d": 1, "the rest": 2}, "shares_of_the_lowest_empty_state_percent": {"Pt 5d": 54, "O 2p": 36, "Ac 6d": 4, "Ac 5f": 3, "the rest": 3}}, "structure": {"cell": {"a": 7.295, "c": 5.965}, "sites": [["Cs", "2a", 0, 0, 0], ["Pt", "2d", 0, 0.5, 0], ["Ac", "4h", 0.1819, 0.6819, 0.5], ["O", "2b", 0, 0, 0.5], ["O", "8k", 0.3726, 0.8726, 0.2468]], "relaxed_in": "r²SCAN", "starting_structure": "a calculated one from the Alexandria database"}, "ground_state": {"method": "r²SCAN", "program": "our DFT code", "energy_above_hull_meV_per_atom": 28, "magnetic_order": "antiferromagnetic"}, "notes_on_the_results": {"notes": ["The highest energy at which Cs 5p holds most of the states is −7.02 eV, and the next band begins 0.80 eV above that.", "The remaining notes are on the crystal's structure and ground state.", "The ground state's band edges weren't searched for again with spin–orbit coupling, so its gap with that may be too wide.", "Without a U, the gap in r²SCAN of a compound with moments on an open d shell can be several times too narrow.", "Spin–orbit coupling takes the ground state's largest spin moment from 0.40 to 0.26 μB."]}, "run_times": {"this_property": ["Our DFT code, r²SCAN single point with density of states (36 atoms, 48 k-points, 320-point k-mesh for the density of states, spin-polarised): 4.2 min on 16 vCPUs (Intel Xeon)."]}}